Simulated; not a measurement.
{"formula": "GaP", "space_group": "F-43m", "property": "the cohesive energy, and the share of it that comes from correlation", "method": {"name": "AFQMC on cohesion, starting from the crystal as relaxed in r²SCAN", "program": "Our DFT code; VASP 6.6.1", "as_run": ["Our DFT code calculated the energy by auxiliary-field quantum Monte Carlo (AFQMC) for the structure that r²SCAN relaxed, in a supercell of 8 atoms at one k-point, with a basis made from PBEsol's orbitals. VASP carried it to the infinite crystal by the random-phase approximation (RPA) on Hartree–Fock orbitals."], "by_quantity": ["cohesive energy: AFQMC"], "in_general": "Auxiliary-field quantum Monte Carlo (AFQMC), without a constraint, in a supercell of up to 168 electrons, carried to the infinite crystal by Hartree–Fock and the random-phase approximation (RPA). It leaves out vibrations and spin–orbit coupling. Our DFT code does the random walk, with harder atomic datasets than a ground state's, at their own cutoff. VASP gives Hartree–Fock and the RPA. Our own scripts choose the supercells, extrapolate in the basis and the k-mesh, and add the parts.", "caveats": ["The error is judged from tests against measurements, the walk's noise and the supercell's shape."]}, "notes": ["Our DFT code calculated the energy by auxiliary-field quantum Monte Carlo (AFQMC) for the structure that r²SCAN relaxed, in a supercell of 8 atoms at one k-point, with a basis made from PBEsol's orbitals. VASP carried it to the infinite crystal by the random-phase approximation (RPA) on Hartree–Fock orbitals.", "All of these leave out spin–orbit coupling, which lowers a free atom of Ga. That would make a measured cohesive energy lower by up to 0.04 eV per atom, which the error doesn't include.", "The error is judged from tests against measurements, the walk's noise and the supercell's shape. Much of it cancels between two forms of one formula, whose corrections have differed by about 0.02 eV per atom in our runs. The walk had 234 orbitals, and was carried to a complete basis by walking with more for each electron in a cell of 2 atoms."], "caution": "Some of these results are doubtful; see the notes after them.", "structure": {"cell": {"a": 5.451}, "sites": [["Ga", "4a", 0, 0, 0], ["P", "4c", 0.25, 0.25, 0.25]], "relaxed_in": "r²SCAN", "starting_structure": "a measured one from the Crystallography Open Database"}, "values": {"cohesive_energy_by_AFQMC_in_eV_per_atom": 3.76, "correction_by_AFQMC_to_the_cohesive_energy_in_eV_per_atom": 0.12, "share_of_the_cohesive_energy_that_comes_from_correlation_in_%": 46}, "notes_on_the_results": {"notes": ["Cohesive energy by AFQMC: 3.76 ± 0.10 eV per atom, from free atoms that are calculated in the same way, without zero-point motion.", "r²SCAN itself gives 3.64 eV per atom, so the correction by AFQMC is 0.12 ± 0.10.", "That correction is under twice its error, so it doesn't quite settle whether the two methods disagree.", "On the same structure, Hartree–Fock gives 2.04 eV per atom, and with the RPA's correlation on its orbitals it gives 3.37. The walk adds 0.39 to that, since the RPA overstates the free atoms' correlation more than the crystal's. So correlation gives 46 ± 1% of the cohesive energy."], "on_the_method": {"uncertainty_of_the_calculation": {"cohesive energy": "0.1 eV per atom"}}}, "run_times": {"this_calculation": ["Our DFT code, PBEsol ground state (2 atoms, 80 k-points): 2 s on 4 vCPUs (Intel Xeon).", "Our DFT code, free-projection AFQMC energy with its PBEsol orbitals (8 atoms, 1 k-point, 72 correlated electrons, 234 orbitals, statistical error of 1.4 meV per atom): 33 min on 32 vCPUs (Intel Xeon).", "Our DFT code, free-projection AFQMC energy with its PBEsol orbitals, 3 runs (2 atoms, 1 k-point, 18 correlated electrons): from 24 s (59 orbitals, statistical error of 1.2 meV per atom) to 4.5 min (207 orbitals, statistical error of 1.8 meV per atom) on 16 vCPUs (Intel Xeon), summing to 8.5 min."]}}